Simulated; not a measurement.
{"formula": "Sn(IO3)4", "space_group": "P-1", "property": "point defect", "of": {"defect": "Al on Sn's site"}, "method": {"name": "r²SCAN+rVV10 supercell at one k-point, searched from several starting structures in PBEsol, relaxed in VASP, given its energies by single points in our DFT code, corrected for its size, and set against HSE06's band edges", "program": "VASP 6.6.1 for the supercells' structures, with our DFT code for their energies, our DFT code for the band edges and the permittivity, and pydefect 0.10.1 for the correction", "known_error": "Twenty-four acceptors' levels were 0.26 eV from measured ones on average, and mostly too deep, and localised holes were up to 0.8 eV too deep; formation energies were 0.5 eV off for Schottky and Frenkel pairs, nearly all in halides, and a like calculation of neutral oxygen vacancies was 0.8 eV off. All those tests but the oxygen vacancies' had VASP's energies for the supercells, and not our DFT code's. The cells weren't relaxed again in our DFT code, which would usually change the energies only slightly. A capture's relaxation and emission peak are more sensitive to that."}, "notes": ["Charges from +3 to −1 were calculated, in a supercell of 68 atoms whose images lie 10.3 Å apart. There, at one mean-value k-point, away from Γ, VASP relaxed 15 defect structures with PBEsol, and then, with r²SCAN+rVV10, the best at each charge that the defect held. A relaxation stops, often at its first step in the second functional, once it is predicted to gain under 4 meV more in the first or 8 meV in the second, and that gain is counted. One that runs out of steps may have up to 50 meV left. The size correction (after Kumagai and Oba) uses a static permittivity of 8.3 to 13.5 by axis.", "The remaining notes are on the crystal's structure and ground state.", "The gap in r²SCAN+rVV10 is typically 20 to 30% too narrow, by our tests."], "caution": "Some of these results are doubtful; see the notes after them.", "values": {"host_band_gap_eV": 4.21, "stable_charges": null, "transition_levels": [{"charges": "+2/+1", "above_valence_band_eV": null, "below_conduction_band_eV": null}, {"charges": "+1/0", "above_valence_band_eV": null, "below_conduction_band_eV": null}, {"charges": "0/-1", "above_valence_band_eV": 0.84, "below_conduction_band_eV": 3.37, "kind": "hole localised at the defect"}], "formation_energy_with_fermi_level_at_valence_band_top_eV": {"+2": null, "+1": null, "0": 1.53, "-1": 2.37}, "formation_energy_with_fermi_level_in_mid_gap_eV": 0.26, "growth_for_these_energies": {"chemical_potentials_from_elements_at_0_K_eV": {"Al": -9.05, "Sn": -5.86}, "in_equilibrium_with": ["solid I₂O₅ from the Materials Project", "solid SnO₂ from the Materials Project", "solid Al(IO₃)₃ from the Materials Project"]}, "unpaired_electrons": {"+2": null, "+1": 0, "0": 1, "-1": 0}, "capture_of_a_carrier": {"charge_before": 0, "captures": "electron", "zero_phonon_line_eV": 3.37, "relaxation_energy_eV": 1.27, "mean_phonon_energy_meV": 51, "huang_rhys_factor": 25.0, "classical_barrier_to_nonradiative_capture_eV": 0.87, "emission_peak_if_radiative_eV": 2.1, "emission_width_at_300_K_eV": 0.69}}, "structure": {"cell": {"a": 5.054, "b": 6.196, "c": 8.338, "alpha": 88.43, "beta": 88.81, "gamma": 89.26}, "sites": [["Sn", "1a", 0, 0, 0], ["I", "2i", 0.0142, 0.2946, 0.6544], ["I", "2i", 0.4969, 0.2293, 0.2598], ["O", "2i", 0.1435, 0.2515, 0.8605], ["O", "2i", 0.1585, 0.563, 0.6209], ["O", "2i", 0.2143, 0.0563, 0.2], ["O", "2i", 0.2672, 0.1377, 0.5533], ["O", "2i", 0.3057, 0.7996, 0.9261], ["O", "2i", 0.3479, 0.4818, 0.2094]], "relaxed_in": "r²SCAN+rVV10", "starting_structure": "a measured one from the Crystallography Open Database"}, "ground_state": {"method": "r²SCAN+rVV10", "program": "our DFT code", "energy_above_hull_meV_per_atom": 4, "magnetic_order": "none"}, "notes_on_the_results": {"notes": ["Aligned by the mean electrostatic potential, HSE06's valence-band top lies 0.60 eV below r²SCAN+rVV10's, and its conduction-band bottom 0.29 eV above r²SCAN+rVV10's, whose gap is 3.32 eV with the supercell's settings. These values leave out spin–orbit coupling, which narrows the ground state's gap by 0.04 eV. Unless it is said below, a deep level stays put while those edges move, so its depth changes by that edge's shift.", "The formation energies and levels are from single points in our DFT code with r²SCAN+rVV10, at the same k-point, on the structures that VASP relaxed: the perfect cell's and the defect's at charges of +3, +2, +1 and −1, and also as the trapped hole distorts it. The elements' energies are our DFT code's too, as the chemical potentials are. The structures, the spins, the orbitals that decide which states count and the relaxation that follows a capture are VASP's. So are r²SCAN's own gap and band edges above, and the energy by which the perfect crystal traps a carrier, which therefore compares only roughly with the energies here.", "At the level (0/−1) the hole is localised on a single O (one with 2 I neighbours). Its energy is taken from the orbital that it empties, in the distorted cell with that orbital filled, since r²SCAN would spread it out, and moves with the valence-band top from r²SCAN to HSE06.", "At a charge of −1, it has 6 O at 1.90 to 1.93 Å, where Sn had 6 O at 2.05 Å. At a charge of +2, with one unpaired electron and 91% of the atoms' spin on two O, it has 6 O at 1.82 to 2.00 Å, where Sn had 6 O at 2.05 Å, and lies 0.4 Å off the site, and 2 O atoms have moved 0.7 Å off their sites, and two O have formed a bond of 1.38 Å. At a charge of 0 the defect has the localised hole. 63% of its orbital is on one O, with 25% on another O nearby. The first O's 2 bonds to I, of 1.77 to 2.52 Å, lengthen by between 0.06 and 0.18 Å. Another bond of 2.54 Å, between one I and one O, shortens by 0.27 Å.", "By these energies the crystal can't form from I₂ and O₂ at 1000 K and 1 bar (−1.06 eV for I and −1.10 eV for O), so, of the growths that its competing phases allow, the one that needs the least of those gases is taken, whether or not it is the best. These energies put the crystal 4 meV per atom above its competing phases of other formulas, which is within the functional's error, so it is taken as level with them, which narrows the chemical potentials' range or fixes them.", "At a charge of 0 the defect can capture an electron from the conduction-band bottom, which frees 3.37 eV. The atoms then move, by 4.4 amu^½ Å in mass-weighted distance, and give 1.27 eV to phonons, so the emission peaks at 2.10 eV. Of that relaxation, 0.27 eV is the correction for the cell's size, mostly for the ions' polarisation beyond it. The motion and its forces are only those within the cell. By the forces that set off that motion, the phonons' mean energy is 51 meV, and so the Huang–Rhys factor is 25. That makes the band 0.60 eV wide at half its height in the cold, and 0.69 eV at 300 K. The two states' parabolas cross 0.87 eV up, which is the classical barrier to capture without light. Any error in HSE06's gap passes into these energies. Stiff modes rule the phonons' mean energy, so the Huang–Rhys factor is a lower bound. The electron is taken from its band's edge, though by this method it first traps itself in this crystal, by 0.72 eV, which would lower the zero-phonon line by as much. In our tests in GaN, this method's emission peaks were 0.15 to 0.9 eV too low.", "A state at a charge of +3 isn't counted, since this method can't put a further, loosely held hole on the same footing as the trapped first one.", "The closed shell at a charge of +1 came out unstable beside a stable open one, from whose structure it wasn't started. So a lower form or spin of it may have been missed, and its energy and levels aren't settled. By this method a hole also traps itself in the perfect crystal, by 0.45 eV, so no more than the rest of its depth binds it to the defect.", "These numbers aren't settled, and are only for information. With the Fermi level at the valence-band top, the formation energy came out at 1.53 eV at a charge of +1.", "With the Fermi level less than 1.84 eV below the conduction-band bottom its energy is below zero, so it would form until it had pushed the Fermi level back.", "Its structure at a charge of +1 isn't described here, and may differ by bonds that are broken or made. Only the nearest neighbours are listed, so longer bonds may be left out. HSE06 often makes so wide a gap too narrow, by a few tenths of an eV or, in the widest, by over 2 eV, so levels may lie further from one edge or both than is given, and one just inside the true gap may be missed. The edges' error also passes into the formation energies of charged states, and of those with a shallow or localised carrier.", "With two or more holes, this defect may have a lower structure than the search found, since two O atoms can then bond, and not every pair was tried. So the values that this is likeliest to change aren't given, and the others are for the structures that were found.", "At one or more charges, the potentials at the distant atoms, on which the correction for the supercell's size is aligned, disagree among themselves. So that correction is unusually uncertain there, and the values that it's likeliest to spoil aren't given."]}, "run_times": {"this_property": ["Our DFT code, r²SCAN single point (17 atoms, 36 k-points): 15 s on 4 vCPUs (AMD EPYC).", "Our DFT code, r²SCAN single point (17 atoms, 144 k-points): 12 s on 16 vCPUs (AMD EPYC).", "Our DFT code, r²SCAN single point with band energies, 3 runs (17 atoms, 36 k-points): from 8 s (bands at 30 k-points) to 17 s (bands at 131 k-points) on 16 vCPUs (AMD EPYC), summing to 35 s.", "Our DFT code, HSE06 single point with band energies (17 atoms, 24 k-points, bands at 5 k-points): 77 s on 16 vCPUs (AMD EPYC).", "Our DFT code, r²SCAN single point with band energies (17 atoms, 72 k-points, bands at 4 k-points): 8 s on 16 vCPUs (AMD EPYC).", "Our DFT code, r²SCAN DFPT Γ-point phonons, permittivity and Born charges with their ground state (17 atoms, 36 k-points, further k-points of its own for the field's response): 36 s on 16 vCPUs (AMD EPYC).", "pydefect, finite-size charge corrections, 23 runs: 2 to 3 s each on 4 vCPUs, summing to 51 s.", "Our DFT code, r²SCAN+rVV10 single point, 6 runs (68 atoms, 1 k-point): from 22 s to 44 s (spin-polarised, charged cell) on 4 vCPUs (Intel Xeon), summing to 2.7 min.", "Our DFT code, r²SCAN+rVV10 single point with band energies, 2 runs (17 atoms, 72 k-points): 41 s (bands at 14 k-points) and 79 s (bands at 4 k-points) on 4 vCPUs (Intel Xeon).", "Its runs, timed or not, include those on the perfect crystal, and any on an element, but not those behind its hull of competing phases."]}}